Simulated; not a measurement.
{"formula": "MgCr3O9", "space_group": "Cc", "property": "altermagnetism and spin splitting", "method": {"name": "r²SCAN+U (U = 1 eV on Cr)", "program": "dft", "known_error": "Its classing of a given order agreed with a second analysis for all 137 antiferromagnets in our tests, and r²SCAN overstated the largest splitting by 40% in the one metal that we set against photoemission (Yang et al., arXiv:2405.12575)."}, "notes": ["These values belong to the calculated collinear order, which may well not be the real one, and another order would have others.", "The remaining notes are on the crystal's structure and ground state.", "r²SCAN+U can choose the wrong magnetic order, or give one to a crystal that really has none."], "values": {"is_altermagnet": true, "largest_spin_moment_within_a_sphere_μB": 0.65, "wave_type": "d", "mean_splitting_in_the_top_1_eV_of_filled_states_eV": 0.008, "mean_splitting_in_the_bottom_1_eV_of_empty_states_eV": 0.02, "largest_splitting_in_those_filled_states_eV": 0.033, "is_clearly_below_other_sorts_of_order": false, "best_other_order_less_best_altermagnet_meV_per_magnetic_atom": 0.3}, "structure": {"cell": {"a": 14.083, "b": 6.936, "c": 10.163, "beta": 126.91}, "sites": [["Mg", "4a", 0, 0.2337, 0], ["Cr", "4a", 0.1297, 0.4167, 0.8209], ["Cr", "4a", 0.2606, 0.0494, 0.7687], ["Cr", "4a", 0.3686, 0.3981, 0.6799], ["O", "4a", 0.0296, 0.342, 0.8394], ["O", "4a", 0.0873, 0.4638, 0.1574], ["O", "4a", 0.1438, 0.0447, 0.1061], ["O", "4a", 0.2301, 0.4429, 0.4925], ["O", "4a", 0.2238, 0.2151, 0.8529], ["O", "4a", 0.3397, 0.1154, 0.4012], ["O", "4a", 0.3443, 0.1567, 0.7219], ["O", "4a", 0.3878, 0.4639, 0.3212], ["O", "4a", 0.4733, 0.3916, 0.659]], "relaxed_in": "r²SCAN+U (U = 1 eV on Cr)", "starting_structure": "a calculated one from the Alexandria database"}, "ground_state": {"method": "r²SCAN+U", "program": "dft", "energy_above_hull_meV_per_atom": 113, "magnetic_order": "antiferromagnetic"}, "notes_on_the_results": {"notes": ["In the calculated order, spins are opposed in all of the Cr1–Cr3 pairs at 3.40 Å and in none at 4.38 Å. An element's sites are numbered as they come in the structure. The real crystal's pattern can be another.", "It is an altermagnet, of d-wave type. No translation or inversion takes one spin's atoms to the other's, but a glide reflection does. So the two spins' bands are split, with a sign that changes across two surfaces through Γ. Of the orders that were searched, the best that isn't an altermagnet lies within 1 meV per magnetic atom of it, which is too close to rank. That compares the best order of each sort on the structure and k-points of the search's rougher runs, and so leaves out what each gains by relaxing. An order that alternates from cell to cell is no altermagnet. For each of the 5 distinct ways to double the cell, the one that is most like this order was also run, with no atom moved from this order's own relaxed structure. The lowest of those, which alternates across the (110) planes, lies within 1 meV per magnetic atom of it, which is too close to rank. The energy that is given for the best other order counts the lowest of the doubled cells too.", "The splittings leave out spin–orbit coupling, and are between each band and the same band of the other spin at its k-point. A mean splitting is over a mesh of 251 k-points that is skewed to keep off the planes where symmetry allows no splitting. The largest splitting found in the top 1 eV of the filled states is 0.033 eV, between −0.13 and −0.10 eV from the valence top, at the zone-boundary point k = (0.5, 0.5, −0.5). Bands are paired in order of energy, which understates a splitting where they cross. Here k is in the reciprocal axes of the conventional cell.", "The remaining notes are on the crystal's structure and ground state.", "In our tests on oxides of tetravalent or pentavalent Cr, so narrow a gap in r²SCAN with a U was typically a quarter of HSE06's. So it may be several times too narrow, though the only one that we could set against measurement was too wide."]}, "run_times": {"this_property": ["r²SCAN+U single point with band energies (26 atoms, 108 k-points, bands at 125 k-points, spin-polarised): 1.7 min on 16 vCPUs (AMD EPYC).", "r²SCAN+U single point, 6 runs (spin-polarised): from 41 s (26 atoms, 80 k-points) to 90 s (52 atoms, 40 k-points) on 16 vCPUs (AMD EPYC), summing to 6.0 min.", "Together these used 2.1 vCPU-hours."]}}